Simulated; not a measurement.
{"formula": "SrAl2TiO6", "space_group": "C2/c", "property": "elastic stiffness", "method": {"name": "r²SCAN, from the stresses under small strains with the atoms relaxed, at 0 K", "program": "dft", "known_error": "In our tests of r²SCAN on semiconductors and insulators without moments, the bulk modulus was typically 6% from the measured one (167 crystals), and the shear modulus 4%, mostly too high (57)."}, "notes": ["The remaining notes are on the crystal's structure and ground state.", "In a wide-gap oxide of Ti, V, Nb, Ta, Mo or W, the gap in r²SCAN is typically 0 to 15% below the measured edge of absorption, by our tests."], "caution": "Some of these results are doubtful; see the notes after them.", "values": {"bulk_modulus_GPa": null, "shear_modulus_GPa": null, "young_modulus_GPa": null, "poisson_ratio": null, "elastically_stable": null, "elastic_constants_GPa": null, "density_g_per_cm3": 3.59}, "structure": {"cell": {"a": 8.649, "b": 11.055, "c": 6.124, "beta": 115.66}, "sites": [["Sr", "4e", 0, 0.1077, 0.25], ["Al", "8f", 0.1263, 0.4278, 0.1646], ["Ti", "4e", 0, 0.7998, 0.25], ["O", "8f", 0.0904, 0.275, 0.0427], ["O", "8f", 0.1203, 0.4545, 0.4559], ["O", "8f", 0.1374, 0.089, 0.7014]], "relaxed_in": "r²SCAN", "starting_structure": "a calculated one from the Alexandria database"}, "ground_state": {"method": "r²SCAN", "program": "dft", "energy_above_hull_meV_per_atom": 105, "magnetic_order": "none"}, "notes_on_the_results": {"notes": ["A strain of about 1% moves atoms by up to 0.18 Å, too far for the stresses to be taken as linear in it, so there are no reliable elastic constants. The crystal is very soft along that motion, or unstable. Atoms of the site Sr move furthest, one of them roughly along [101], under the strain ε₅ = +1.5%, ε₆ = −1.5% (x along a and y in the plane of a and b).", "A linear fit to the stresses all the same gives, in GPa, C₁₁ = 216, C₁₂ = 73.6, C₁₃ = 67.9, C₂₂ = 155, C₂₃ = 90.1, C₃₃ = 213, C₄₄ = 35.8, C₅₅ = 57.8, C₆₆ = 13.8, C₁₅ = −36.4, C₂₅ = −6.8, C₃₅ = −15.1, C₄₆ = 42.6 (atoms relaxed under strains of about 1%, x along a and y in the plane of a and b). By those the crystal would be mechanically unstable, but such a fit can't show that it is. These numbers may be far off, and don't count as results."]}, "run_times": {"this_property": ["r²SCAN relaxation in a fixed cell for the elastic constants, 8 runs (20 atoms, 80 k-points): from 11 s (5 steps) to 65 s (7 steps) on 16 vCPUs, summing to 3.3 min."]}}